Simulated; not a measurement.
{"formula": "BaCeN2", "space_group": "P6_3/mmc", "property": "Bader charges", "method": {"name": "r²SCAN, with Bader's analysis of the density", "program": "our DFT code", "known_error": "In our tests on over 100 crystals, our DFT code's and VASP's mean charges of an element differed by 0.01 e in the median, and by about 0.3 e at most, in perchlorates, where our DFT code's match a calculation with all the electrons."}, "notes": ["A Bader charge is not an oxidation state: in a salt it's usually smaller, and in an alloy it also counts how the atoms share the space.", "Our own script averages the atoms' charges, and gives any maximum of the density on a bond between two like atoms of a non-metal or metalloid to those atoms."], "caution": "The crystal's structure or ground state is in some doubt; see the notes after the results.", "structure": {"cell": {"a": 3.669, "c": 12.651}, "sites": [["Ba", "2c", "1/3", "2/3", 0.25], ["Ce", "2a", 0, 0, 0], ["N", "4f", "1/3", "2/3", 0.5967]], "relaxed_in": "r²SCAN", "starting_structure": "a calculated one from the Materials Project"}, "values": {"mean_charges_e": {"Ba": 1.3, "Ce": 2.0, "N": -1.65}, "mean_basin_volumes_Å3": {"Ba": 24.2, "Ce": 17.2, "N": 16.2}}, "ground_state": {"method": "r²SCAN", "program": "our DFT code", "energy_above_hull_meV_per_atom": 0, "magnetic_order": "none"}, "notes_on_the_results": {"notes": ["The remaining notes are on the crystal's structure and ground state.", "Learned potentials relaxed some other structures of this formula and put them higher, and DFT didn't calculate them, so one may still be lower.", "At its size, the gap in r²SCAN is typically 20 to 40% too narrow, by our tests, and can be under half the real one."]}, "run_times": {"this_property": ["Our DFT code, r²SCAN single point with Bader charges (8 atoms, 300 k-points): 15 s on 4 vCPUs (AMD EPYC)."]}}